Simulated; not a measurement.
{"formula": "Ba(PF6)F", "space_group": "P-1", "property": "point defect", "of": {"defect": "interstitial Ba"}, "method": {"name": "r²SCAN supercell at one k-point, searched from several starting structures in PBEsol, relaxed in VASP, given its energies by single points in our DFT code, corrected for its size, and set against HSE06's band edges", "program": "VASP 6.6.1 for the supercells' structures, with our DFT code for their energies, our DFT code for the band edges and the permittivity, and pydefect 0.10.1 for the correction", "known_error": "This sort of defect wasn't checked systematically, but donors' levels deeper than 0.1 eV were 0.4 eV from measured ones on average, and anion vacancies' 0.6 eV; formation energies were 0.5 eV off for Schottky and Frenkel pairs, nearly all in halides, and a like calculation of neutral oxygen vacancies was 0.8 eV off. All those tests but the oxygen vacancies' had VASP's energies for the supercells, and not our DFT code's. The cells weren't relaxed again in our DFT code, which would usually change the energies only slightly."}, "notes": ["Charges from +2 to 0 were calculated, in a supercell of 90 atoms whose images lie 10.7 Å apart. There, at one mean-value k-point, away from Γ, VASP relaxed seven defect structures with PBEsol, and then, with r²SCAN, the best at each charge that the defect held. A relaxation stops, often at its first step in the second functional, once it is predicted to gain under 4 meV more in the first or 8 meV in the second, and that gain is counted. One that runs out of steps may have up to 50 meV left. The size correction (after Kumagai and Oba) uses a static permittivity of 6.5 to 7.9 by axis.", "Only its likeliest places were calculated, so a lower one may have been missed. Only the nearest neighbours are listed, so longer bonds may be left out. HSE06 often makes so wide a gap too narrow, by a few tenths of an eV or, in the widest, by over 2 eV, so levels may lie further from one edge or both than is given, and one just inside the true gap may be missed. The edges' error also passes into the formation energies of charged states, and of those with a shallow or localised carrier.", "The remaining notes are on the crystal's structure and ground state.", "The gap of a halide in r²SCAN is typically 25 to 35% too narrow, by our tests."], "caution": "Some of these results are doubtful; see the notes after them.", "values": {"host_band_gap_eV": 8.68, "stable_charges": [2, 0], "further_charges_may_be_stable": true, "transition_levels": [{"charges": "+2/0", "above_valence_band_eV": 4.51, "below_conduction_band_eV": 4.17}], "formation_energy_with_fermi_level_at_valence_band_top_eV": {"+2": -4.97, "+1": 0.42, "0": 4.05}, "formation_energy_with_fermi_level_in_mid_gap_eV": 3.72, "growth_for_these_energies": {"favours_the_defect": "most", "chemical_potentials_from_elements_at_0_K_eV": {"Ba": -5.52}, "in_equilibrium_with": ["elemental P", "solid BaF₂ from the Materials Project"]}, "opposite_growth": {"chemical_potentials_from_elements_at_0_K_eV": {"Ba": -10.99}, "in_equilibrium_with": ["F₂ gas at 1000 K and 1 bar", "solid Ba(PF₆)₂ (structure by analogy)"], "adds_to_formation_energy_eV": 5.47}}, "structure": {"cell": {"a": 4.705, "b": 7.306, "c": 7.516, "alpha": 106.23, "beta": 102.12, "gamma": 90.3}, "sites": [["Ba", "2i", 0.1691, 0.3317, 0.2772], ["P", "2i", 0.3576, 0.1907, 0.7951], ["F", "2i", 0.1096, 0.0691, 0.8459], ["F", "2i", 0.1492, 0.1808, 0.5941], ["F", "2i", 0.2149, 0.386, 0.8942], ["F", "2i", 0.2837, 0.5905, 0.5946], ["F", "2i", 0.3951, 0.6865, 0.2478], ["F", "2i", 0.4367, 0.7954, 0.9973], ["F", "2i", 0.5048, 0.0045, 0.2964]], "relaxed_in": "r²SCAN", "starting_structure": "a guess, made by putting other elements into another crystal's structure, and relaxing or resizing it with learned potentials"}, "ground_state": {"method": "r²SCAN", "program": "our DFT code", "energy_above_hull_meV_per_atom": 0, "magnetic_order": "none"}, "notes_on_the_results": {"notes": ["Aligned by the mean electrostatic potential, HSE06's valence-band top lies 1.01 eV below r²SCAN's, and its conduction-band bottom 0.45 eV above r²SCAN's, whose gap is 7.22 eV with the supercell's settings. Unless it is said below, a deep level stays put while those edges move, so its depth changes by that edge's shift.", "The formation energies and levels are from single points in our DFT code with r²SCAN, at the same k-point, on the structures that VASP relaxed: the perfect cell's and the defect's at charges of +2, +1 and 0. The elements' energies are our DFT code's too, as the chemical potentials are. The structures, the spins and the orbitals that decide which states count are VASP's. So are r²SCAN's own gap and band edges above.", "The level (+2/0) takes more than one electron at once (negative U), and there the charge +1 lies 0.88 eV higher.", "At a charge of +2, it has 9 F at 2.42 to 2.86 Å, and 3 F atoms have moved 0.6 to 0.8 Å away from it. At a charge of 0, it has 8 F at 2.46 to 2.77 Å and 1 P at 2.97 Å, and 2 F atoms have moved 0.9 to 1.2 Å off their sites.", "From its element at 0 K, whatever else that would form, it costs 5.52 eV less.", "At a charge of +2 and 0 at least one starting structure didn't settle, or rearranged the whole cell, and is left out. No run was made at a negative charge, since the search stops where PBEsol shows no level of the defect's own for more electrons, so such a state isn't ruled out.", "F₂ is taken as no richer than at 1000 K and 1 bar, and all else is at 0 K. With the Fermi level less than 2.48 eV above the valence-band top its energy is below zero, so it would form until it had pushed the Fermi level back."]}, "run_times": {"this_property": ["Our DFT code, r²SCAN single point (18 atoms, 45 k-points): 16 s on 4 vCPUs (Intel Xeon).", "Our DFT code, HSE06 single point (18 atoms, 24 k-points): 69 s on 16 vCPUs (Intel Xeon).", "Our DFT code, r²SCAN single point with band energies (18 atoms, 96 k-points, bands at 4 k-points): 17 s on 16 vCPUs (Intel Xeon).", "Our DFT code, r²SCAN DFPT Γ-point phonons, permittivity and Born charges with their ground state (18 atoms, 45 k-points, further k-points of its own for the field's response): 32 s on 16 vCPUs (AMD EPYC).", "pydefect, finite-size charge corrections, 6 runs: 2 to 4 s each on 4 vCPUs (Intel Xeon), summing to 16 s.", "Our DFT code, r²SCAN single point, 4 runs (1 k-point): from 24 s (90 atoms) to 80 s (91 atoms, spin-polarised, charged cell) on 4 vCPUs (Intel Xeon), summing to 3.2 min.", "Its runs, timed or not, include those on the perfect crystal, and any on an element, but not those behind its hull of competing phases."]}}